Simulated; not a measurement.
{"material": "amorphous Si₆₅N₁₈O₉C₈ at 2.671 g/cm³", "nominal_atomic_percent": {"C": 8.0, "N": 18.0, "O": 9.0, "Si": 65.0}, "how_its_cells_were_made": "Learned potentials (NEPs) cooled 6 melts of about 100 atoms (starting temperature 3500 to 4500 K) at 8.1 to 39 K/ps, at the stated density. Of several coolings of each, the amorphous one of lowest energy was annealed by the learned potential PET-MAD. The amorphous ones were 3 from NEP89 and 3 from the NEP fitted to PBEsol. VASP, in r²SCAN+rVV10 without spin, then relaxed each glass's atoms at 0 K. Springs hindered gas molecules from forming while it was hot, and O from bonding to C or H. The density is an input. So fast a quench leaves far more dangling bonds than a real film has, and the composition may really crystallise or unmix.", "cell": "Number 5 of 6. One cell's values scatter about the glass's.", "atoms_in_the_cell": {"C": 8, "N": 18, "O": 9, "Si": 65}, "structure": {"method": "A learned potential's quench, last relaxed in r²SCAN+rVV10 by our DFT code.", "cubic_cell_side_angstrom": 11.295, "positions_angstrom": {"C": [[11.07, 9.52, 10.77], [4.44, 10.55, 1.48], [0.7, 0.94, 5.51], [9.06, 10.65, 5.75], [0.15, 11.19, 7.98], [3.93, 9.42, 8.22], [7.33, 8.35, 6.66], [5.95, 11.19, 7.09]], "N": [[8.36, 8.79, 11.07], [1.28, 8.33, 8.79], [0.77, 0.56, 10.91], [10.08, 7.17, 9.28], [1.83, 9.76, 6.32], [2.62, 10.92, 3.85], [10.15, 8.42, 1.98], [3.99, 7.27, 9.79], [4.56, 0.6, 9.85], [5.66, 9.48, 10.37], [10.7, 8.54, 6.87], [3.9, 8.45, 3.04], [8.04, 10.46, 8.82], [1.48, 9.74, 1.79], [9.4, 7.72, 4.64], [3.16, 0.94, 7.52], [0.14, 9.53, 4.22], [2.79, 9.79, 10.71]], "O": [[1.18, 7.3, 2.61], [1.89, 2.75, 0.46], [3.53, 3.83, 2.15], [1.19, 4.93, 1.69], [5.81, 5.94, 11.28], [3.21, 6.42, 0.96], [1.24, 2.54, 2.93], [0.9, 6.96, 11.2], [3.4, 6.27, 4.94]], "Si": [[5.22, 8.45, 9.07], [3.4, 2.91, 5.0], [9.6, 4.12, 3.28], [8.51, 7.35, 10.02], [9.13, 0.27, 1.96], [7.57, 0.67, 0.28], [10.92, 11.15, 9.77], [6.14, 1.73, 6.67], [8.5, 7.0, 5.96], [2.81, 8.69, 9.42], [8.06, 3.32, 0.21], [2.84, 6.7, 6.46], [6.99, 5.24, 5.5], [10.36, 0.61, 6.44], [9.58, 2.83, 6.6], [9.69, 9.5, 0.7], [6.1, 8.49, 5.2], [3.95, 2.51, 7.14], [5.04, 10.48, 5.59], [6.61, 1.68, 4.29], [6.99, 7.36, 8.23], [9.93, 2.5, 1.55], [0.79, 5.49, 6.84], [4.36, 10.57, 10.96], [5.18, 8.8, 1.82], [8.06, 5.69, 2.36], [5.97, 2.4, 0.92], [5.95, 5.48, 3.42], [6.65, 3.08, 8.57], [4.92, 2.31, 10.1], [3.91, 0.73, 4.27], [10.14, 9.11, 5.33], [10.81, 3.78, 9.85], [3.96, 5.84, 8.45], [4.41, 11.22, 8.21], [7.3, 9.99, 10.37], [4.49, 7.2, 4.11], [1.33, 10.62, 4.91], [6.13, 5.23, 7.72], [1.61, 6.44, 1.29], [1.44, 1.13, 7.31], [3.26, 3.72, 9.07], [7.64, 10.2, 7.14], [5.28, 0.75, 2.4], [8.81, 0.61, 9.56], [0.41, 2.2, 11.27], [3.03, 9.9, 2.55], [4.8, 3.44, 3.18], [7.09, 9.17, 3.18], [1.09, 3.45, 8.16], [7.49, 5.63, 0.08], [4.57, 6.99, 0.25], [0.14, 7.89, 10.07], [1.15, 2.53, 4.6], [8.12, 3.28, 4.87], [10.31, 6.95, 7.52], [8.93, 2.81, 8.87], [8.87, 7.76, 2.98], [0.39, 8.74, 2.69], [3.38, 9.06, 6.5], [1.99, 3.52, 1.86], [8.09, 11.16, 4.1], [0.68, 9.45, 7.54], [10.98, 4.23, 5.22], [1.3, 10.28, 0.19]]}}, "density": {"method": "It's an input.", "g_per_cm3": 2.67}, "pressure": {"method": "The static pressure at that density, in r²SCAN+rVV10 by our DFT code.", "known_error": "It was within 1.5 GPa of VASP's in 19 films. It depends on the quench, and isn't a prediction of a deposited film's stress.", "gpa": 0.7}, "thermal_conductivity": {"method": "Calculated by the harmonic theory of Allen and Feldman, in r²SCAN+rVV10 without spin, by our plane-wave PAW DFT code. That relaxed the cell's atoms again at its volume, to 0.003 eV/Å, and found its force constants by perturbation theory, at 500 eV and the k-point (¼, ¼, ¼). They were interpolated to 4×4×4 wavevectors. The long-ranged forces of the Born charges are left out in this cell, where the filled and empty levels at that k-point, which may be a defect's, lie within 0.5 eV, and the levels there are smeared by 0.05 eV. A mode's diffusivity sums its couplings to the others by the heat flux, and we gave that sum's delta function a Gaussian's standard deviation of 1.4 meV, which is four spacings of the lower half of the modes. The modes have Bose–Einstein statistics, and the structure is frozen at every temperature. Anharmonicity, the long free paths of sound waves, any electrons' heat and a film's interfaces are left out.", "known_error": "It failed its check, and can read far too low. For 17 films of silicon nitride, silicon and carbon at room temperature, it gave a median 0.7 of the measured value, and 0.4 to 1.0 for eight in ten. It told them apart no better than one constant does. Hydrogenated silicon came out at a third of the measured value, and a bulk diamond-like carbon at under a tenth. Three carbon films read 0.8 to 1.5 at room temperature, and 0.4 to 0.9 at 100 K.", "cautions": ["Some of these results are doubtful; see the notes after them."], "at_300_k_w_per_m_k": 0.867, "along_x_y_and_z_at_300_k_w_per_m_k": [0.957, 0.716, 0.928], "by_temperature_w_per_m_k": {"100 K": 0.42, "150 K": 0.612, "200 K": 0.735, "250 K": 0.814, "300 K": 0.867, "400 K": 0.929, "500 K": 0.963, "600 K": 0.982}, "notes_on_the_results": {"cautions": ["In this cell, halving or doubling the Gaussian changes the value at 100 K by 11%."]}}, "run_times": ["r²SCAN+rVV10 relaxation, perturbation theory and Allen–Feldman sums in our DFT code (100 atoms): 530 s on 16 vCPUs (AMD EPYC)."]}